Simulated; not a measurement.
{"formula": "GdURu2", "space_group": "P4/mmm", "property": "Bader charges", "method": {"name": "r²SCAN, with Bader's analysis of the density", "program": "our DFT code", "known_error": "In our tests on over 100 crystals, our DFT code's and VASP's mean charges of an element differed by 0.01 e in the median, and by about 0.3 e at most, in perchlorates, where our DFT code's match a calculation with all the electrons."}, "notes": ["A Bader charge is not an oxidation state: in a salt it's usually smaller, and in an alloy it also counts how the atoms share the space.", "Our own script averages the atoms' charges, and gives any maximum of the density on a bond between two like atoms of a non-metal or metalloid to those atoms.", "Electrons between the atoms, as in an electride, count as an atom's unless the density has a maximum there.", "The values leave out spin–orbit coupling.", "The remaining notes are on the crystal's structure and ground state.", "A partly filled 5f shell has several states in r²SCAN, and a calculation can end in one that is up to 0.1 eV per atom above the lowest, with another gap and another ranking of the magnetic orders. In our tests, r²SCAN's volumes for metals with moments on uranium ran from 4% too small to 7% too large.", "DFT can miss strong correlation in the 5f bands of uranium, so the real states at the Fermi level may be quite different.", "r²SCAN can give a metal moments that are too large, or that the real one lacks, and can choose the wrong order."], "caution": "The crystal's structure or ground state is in some doubt; see the notes after the results.", "values": {"mean_charges_e": {"Gd": 1.32, "U": 1.06, "Ru": -1.19}, "mean_basin_volumes_Å3": {"Gd": 17.8, "U": 18.4, "Ru": 21.5}}, "structure": {"cell": {"a": 3.348, "c": 7.068}, "sites": [["Gd", "1a", 0, 0, 0], ["U", "1b", 0, 0, 0.5], ["Ru", "2h", 0.5, 0.5, 0.2875]], "relaxed_in": "r²SCAN", "starting_structure": "a calculated one from the Alexandria database"}, "ground_state": {"method": "r²SCAN", "program": "our DFT code", "energy_above_hull_meV_per_atom": 86, "magnetic_order": "ferromagnetic"}, "notes_on_the_results": {"notes": ["The remaining notes are on the crystal's structure and ground state.", "The ground state's moments on uranium are the spins alone, without the orbital moments that spin–orbit coupling brings. The real moments on uranium, and their order, may be quite different, and in many such metals they vanish."]}, "run_times": {"this_property": ["Our DFT code, r²SCAN single point with Bader charges (4 atoms, 2,700 k-points, spin-polarised): 3.9 min on 4 vCPUs (Intel Xeon)."]}}